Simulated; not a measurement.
{"formula": "Na3Pu2Cl8", "space_group": "C2/m", "property": "refractive index and optical absorption", "method": {"name": "r²SCAN+rVV10 by independent particles, moved to HSE06's gap, without excitons, local fields, phonons or spin–orbit coupling", "program": "dft", "known_error": "We have no test on magnets, and in our tests on 54 other crystals with direct gaps over 1.2 eV, it missed the refractive index measured below the gap by 3% on average."}, "notes": ["Spin–orbit coupling, which is left out, splits a partly filled f shell, and may change the gap and this spectrum markedly.", "The onsets share the error of HSE06's gap. We have no test on such magnets, and in our tests on four magnetic dioxides of actinides HSE06 missed the measured gap by 0.3 eV on average.", "Coordinates of k are in the reciprocal axes of the conventional cell.", "The remaining notes are on the crystal's structure and ground state.", "A partly filled 5f shell has several states in r²SCAN, and a calculation can end in one that is up to 0.1 eV per atom above the lowest, with another gap and another ranking of the magnetic orders. In our tests, r²SCAN put plutonium's dihalides, Pu₂Cl₅ and Pu₂Br₅ 50 to 150 meV per atom below mixtures of the metal and the trihalide. That is doubtful, since a study of the phase diagram of Pu and PuCl₃ found no lower chloride (Los Alamos report LADC-5728).", "r²SCAN puts the filled 5f levels of plutonium too high and the empty ones too low, so the real gap may be much wider than r²SCAN's, as it was by 1.5 to 2 eV in our tests of three dioxides.", "r²SCAN+rVV10 can choose the wrong magnetic order, or give one to a crystal that really has none."], "caution": "Some of these results are doubtful; see the notes after them.", "structure": {"cell": {"a": 14.262, "b": 8.369, "c": 6.357, "beta": 110.16}, "sites": [["Na", "2a", 0, 0, 0], ["Na", "4h", 0, 0.257, 0.5], ["Pu", "4i", 0.2623, 0, 0.5535], ["Cl", "4i", 0.1147, 0, 0.7414], ["Cl", "4i", 0.3736, 0, 0.2764], ["Cl", "8j", 0.1305, 0.2252, 0.257]], "relaxed_in": "r²SCAN+rVV10", "starting_structure": "a calculated one from the Alexandria database"}, "values": {"refractive_index_at_long_wavelengths": 2.33, "electronic_permittivity": 6.01, "refractive_index_at_589_nm": 1.81, "refractive_index_at_589_nm_by_polarisation": {"at 39° from b": 1.69, "at 34° from c": 1.86, "at 18° from a": 1.87}, "birefringence_at_long_wavelengths": 1.667, "birefringence_at_589_nm": 0.175, "abbe_number": null, "onset_of_direct_absorption_at_1_per_μm_eV": 0.54, "onset_above_band_gap_eV": 0.02, "onset_of_direct_absorption_at_10_per_μm_eV": 0.56, "direct_absorption_at_589_nm_per_μm": 1.3, "efficiency_of_an_ideal_solar_cell_0.5_μm_thick_by_direct_absorption_percent": 10.0}, "ground_state": {"method": "r²SCAN+rVV10", "program": "dft", "energy_above_hull_meV_per_atom": 98, "magnetic_order": "ferromagnetic", "kind_of_order_is_decided_in_this_method": false}, "notes_on_the_results": {"notes": ["Every transition is moved up by 0.38 eV, which makes the least direct gap 0.54 eV, as in HSE06. That is also its band gap, to within 0.02 eV.", "The transition across r²SCAN+rVV10's least direct gap, at the zone-boundary point k = (0.5, 0.5, 0), is weak: its Kane energy 2|p|²/m is 0.05 eV, as a mean over polarisations. No transition at that point up to 3.0 eV higher has a mean Kane energy of 1 eV. But absorption is strong just above that gap, so the transition across the least direct gap doesn't describe the edge.", "Some polarisation reaches 1 per μm at 0.54 eV, and each has done so by 2.58 eV. But they don't all reach it at once until 2.80 eV.", "Up to 8 eV, the mean ε₂, smoothed by 0.1 eV, has peaks of 9.0 at 0.6 eV, 0.68 at 2.9 eV and 0.74 at 3.6 eV.", "Light of 589 nm lies above the direct gap, so the index there is the real part of a complex one, which we haven't tested and which can change fast with the wavelength. The mean index rises by 0.0919 from 656 to 486 nm, for an Abbe number of 8.8, which doesn't count, since the crystal absorbs at or near those wavelengths.", "The mean indices, the absorption, its onsets and the efficiency are from n and k averaged over the three principal polarisations, whose permittivities are the eigenvalues of the complex tensor. The electronic permittivity is the mean of those eigenvalues in the static limit, and so needn't be the mean index squared. At 589 nm the three polarisations have indices of 1.72, 1.84 and 1.87, and coefficients 4πk/λ of 1.2, 2.0 and 0.64 per μm. The principal polarisations aren't all linear here, so their indices differ from those of linear ones, which give the birefringence. The onsets that are given for single polarisations are for linear ones, which needn't be these. Where the polarisations differ much, a real film or powder can be far from their mean, depending on its grains' size and orientation.", "Sunlight (AM1.5G) offers 65.9 mA/cm² above the band gap of 0.53 eV, of which a film 500 nm thick on a mirror, with no reflection at its front, absorbs 42.4. With only the radiative loss of a perfect absorber with that gap, a film's efficiency would be 10.0%. That is as uncertain as the absorption near the edge.", "At photon energies where a polarisation has a negative ε₁ and an ε₂ under 0.05, it reflects light and hardly absorbs it, so its k counts as zero in the absorption, the onsets and the efficiency.", "The shift exceeds the gap that it corrects, so the strength of the absorption near the edge is uncertain. Where that absorption is strong, the index is uncertain too, even at long wavelengths. In a magnet one shift for all transitions is crude, and those within an ion's own shell, which colour many such crystals, are missing. Its magnetic order, with its orbitals, has less symmetry than the given structure, and so adds to any difference between polarisations. Domains, or warmth, would average that part out. With Pu, spin–orbit coupling could lower the edge by anything from almost nothing to about 1.2 eV, and no value from this spectrum is corrected for that. If p, d or f levels of Pu form a band edge, spin–orbit coupling mixes them, which can brighten a weak or forbidden transition, though not one that parity forbids, and can shrink the spread between polarisations. r²SCAN+rVV10 misplaces the f levels of Pu, so the transitions from or to them are unreliable.", "The remaining notes are on the crystal's structure and ground state.", "The ground state's moments on plutonium are the spins alone, without the orbital moments that spin–orbit coupling brings. The real moments on plutonium, and their order, may be quite different, or they may vanish.", "The magnetic order is undecided, since an order that lay near or below parallel spins in rougher runs has no final run on this structure.", "A distortion to a lower symmetry strains the crystal by up to 0.4% and shifts atoms by up to 0.04 Å, which is averaged out in the structure that is given."]}, "run_times": {"this_property": ["HSE06 single point with band energies, 3 runs (13 atoms, 24 k-points, spin-polarised): from 8.4 min to 12 min (both of those: bands at 8 k-points) on 16 vCPUs (Intel Xeon), summing to 32 min.", "PBEsol+U single point, 2 runs (13 atoms, 8 k-points, spin-polarised): 18 to 43 s each on 4 vCPUs (Intel Xeon).", "PBEsol+U search for the lowest filling of the orbitals (13 atoms, 8 k-points, spin-polarised, light settings): 59 s on 4 vCPUs (Intel Xeon).", "r²SCAN+rVV10 single point with independent-particle optics, 2 runs (13 atoms, 120 k-points, spin-polarised): 2.9 min (1 k-point for the optics, 41 empty bands) and 18 min (88 empty bands, k·p interpolation between the k-points) on 16 vCPUs (Intel Xeon).", "Together these used 14 vCPU-hours."]}}